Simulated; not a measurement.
{"formula": "SrHg2O2Cl2", "space_group": "P2_1/c", "property": "point defect", "of": {"defect": "La on Hg's site", "site": ["Hg", "4e", 0.397, 0.6696, 0.3658]}, "method": {"name": "HSE06 supercell at one k-point, with the atoms held where r²SCAN left them after a search in PBEsol, and corrected for its size", "program": "VASP 6.6.1, with our DFT code for the band gap and the permittivities, and pydefect 0.10.1 for the correction"}, "notes": ["Charges from +1 to −1 were calculated, in a supercell of 56 atoms whose images lie 10.9 Å apart. There, at one mean-value k-point, away from Γ, VASP relaxed twelve defect structures with PBEsol, and then, with r²SCAN, the best at each charge that the defect held. A relaxation stops, often at its first step in the second functional, once it is predicted to gain under 4 meV more in the first or 8 meV in the second, and that gain is counted. One that runs out of steps may have up to 50 meV left. The size correction (after Kumagai and Oba) uses a static permittivity of 9.7 to 10.9 by axis. Of two sites it is on the one that is lowest at a charge of +1, by 0.50 eV in PBEsol. Its other charges were started only there, and on another site its levels may differ.", "Only the nearest neighbours are listed, so longer bonds may be left out.", "The remaining notes are on the crystal's structure and ground state.", "The gap in r²SCAN is typically 20 to 30% too narrow, by our tests."], "caution": "Some of these results are doubtful; see the notes after them.", "structure": {"cell": {"a": 8.297, "b": 7.103, "c": 11.597, "beta": 122.32}, "sites": [["Sr", "4e", 0.1523, 0.1236, 0.3752], ["Hg", "4e", 0.233, 0.5629, 0.6051], ["Hg", "4e", 0.397, 0.6696, 0.3658], ["O", "4e", 0.1522, 0.6827, 0.7288], ["O", "4e", 0.3266, 0.0767, 0.9972], ["Cl", "4e", 0.0924, 0.1777, 0.6273], ["Cl", "4e", 0.4572, 0.6024, 0.1137]], "relaxed_in": "r²SCAN", "starting_structure": "a calculated one from the Materials Project"}, "values": {"host_band_gap_eV": 3.08, "stable_charges": null, "transition_levels": [{"charges": "+1/0", "above_valence_band_eV": null, "below_conduction_band_eV": null}, {"charges": "0/-1", "above_valence_band_eV": null, "below_conduction_band_eV": null}]}, "ground_state": {"method": "r²SCAN", "program": "our DFT code", "energy_above_hull_meV_per_atom": 0, "magnetic_order": "none"}, "notes_on_the_results": {"notes": ["VASP then ran HSE06 on three of the defect's structures and on the perfect cell, with the atoms held. Those are the states that were stable in r²SCAN or might become so, with any other spin that lay lowest in PBEsol but that neither of the two could hold, and the hybrid hasn't tested any other charge. The valence-band top is the perfect cell's highest level, moved by r²SCAN's step from its k-point to the true top, and the gap of 3.1 eV is HSE06's by our DFT code. These values leave out spin–orbit coupling, which narrows the ground state's gap by 0.03 eV.", "As the Fermi level rises through the gap, the defect's charge seems to go from +1 to 0, then −1. (+1/0) isn't settled: at a charge of 0, the study in r²SCAN, with self-interaction taken out, traps its electron, and the hybrid binds it less than that study does, and by under 0.6 eV if at all, on a structure from that study. Whatever that state's energy, the charges +1 and −1 cross 3.03 eV above the valence-band top and 0.06 eV below the conduction-band bottom, so the donor level is at least that deep. (0/−1) isn't settled: at a charge of 0, the study in r²SCAN, with self-interaction taken out, traps its electron, and the hybrid binds it less than that study does, and by under 0.6 eV if at all, on a structure from that study. The charge of −1 may not be stable at all, since the state at a charge of 0 may lie lower.", "Counting from the valence-band top, the study from r²SCAN's energies, in the same gap, has (+1/0) at 2.71 eV. That study's energy at a charge of 0 isn't plain r²SCAN's, whose self-interaction tends to spread a carrier. The trapped electron's energy is taken from its orbital, as calculated in the same structure without that carrier. Not all of that study's levels are settled.", "At a charge of +1, it has 3 O at 2.31 to 2.43 Å and 3 Cl at 3.03 to 3.06 Å, where Hg had 3 O at 2.07 to 2.58 Å and 1 Cl at 3.10 Å, and lies 0.3 Å off the site. At a charge of −1, it has 3 O at 2.26 to 2.35 Å and 3 Cl at 3.04 Å, where Hg had 2 O at 2.08 Å and 1 Cl at 3.10 Å, and lies 0.4 Å off the site.", "With self-interaction taken out, the study in r²SCAN traps an electron 0.38 eV from the conduction-band bottom, at a charge of 0. Methods can differ by half an eV or more on such a carrier, even on one structure.", "Where La has a partly filled d or f shell, its levels are less sure, since its structures and spins come from semilocal functionals, and a hybrid too can misplace such a shell. At a charge of −1 the extra electrons spread widely from each of the search's usual starting structures that settled in PBEsol, whose conduction band lies too low. So four distorted starting structures were relaxed again at a k-point where that band lies 0.51 eV higher. The lowest structure that kept those electrons localised was relaxed in r²SCAN at the usual k-point, and kept them there too.", "These further numbers aren't settled. A state at a charge of 0 isn't counted, since a carrier is bound less than in r²SCAN with its self-interaction taken out. If it is counted, then by HSE06's own states, at +1, 0 and −1, (+1/0) lies 0.03 eV inside the conduction band.", "No starting structure put a second electron into the first one's distortion, so a state with two may lie lower than any here, which would deepen its level or add one.", "HSE06 often makes so wide a gap too narrow, by a few tenths of an eV or, in the widest, by over 2 eV, so levels may lie further from one edge or both than is given, and one just inside the true gap may be missed."], "on_the_method": {"known_error": "Twenty donors' levels were 0.13 eV from measured ones on average, but the eight deeper than 0.1 eV were 0.3 off and the worst 1.2."}}, "run_times": {"this_property": ["Our DFT code, r²SCAN single point (28 atoms, 18 k-points): 21 s on 4 vCPUs (Intel Xeon).", "Our DFT code, HSE06 single point with band energies (28 atoms, 18 k-points, bands at 1 k-point): 3.6 min on 32 vCPUs (Intel Xeon).", "Our DFT code, r²SCAN single point with band energies (28 atoms, 36 k-points, bands at 4 k-points): 13 s on 16 vCPUs (AMD EPYC).", "Our DFT code, r²SCAN DFPT Γ-point phonons, permittivity and Born charges with their ground state (28 atoms, 36 k-points, further k-points of its own for the field's response): 4.4 min on 16 vCPUs (Intel Xeon).", "pydefect, finite-size charge corrections, 20 runs: 2 to 4 s each on 4 vCPUs, summing to 49 s.", "Its runs, timed or not, include those on the perfect crystal, and the semilocal search for the defect's structures."]}}